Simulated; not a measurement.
{"formula": "C3H6KNO5", "space_group": "P2_1/c", "property": "electric field gradients and quadrupole couplings", "method": {"name": "r²SCAN+rVV10", "program": "dft", "known_error": "In our tests on 74 crystals, 83 quadrupole couplings of various elements lay typically 10% from the measured ones, and within 25% four times in five, though small ones can be far off."}, "notes": ["The gradients are for atoms at rest. Vzz is the tensor's principal value of largest size. A coupling is the size of eQVzz/h, for the isotope's tabulated quadrupole moment Q (Stone, IAEA, INDC(NDS)-0833, 2021). A site's number counts its element's sites in the structure's order.", "Our tests had no ²H, and no ¹⁴N in a molecule. Where water or a CH₃, NH₃ or NH₄ group turns, a measured coupling is an average, and can be far smaller.", "The remaining notes are on the crystal's structure and ground state.", "The gap in r²SCAN+rVV10 is typically 20 to 30% too narrow, by our tests."], "caution": "Some of these results are doubtful; see the notes after them.", "structure": {"cell": {"a": 7.407, "b": 12.794, "c": 6.757, "beta": 105.12}, "sites": [["K", "4e", 0.0015, 0.1395, 0.1], ["C", "4e", 0.2983, 0.6715, 0.8908], ["C", "4e", 0.3573, 0.142, 0.5783], ["C", "4e", 0.4959, 0.6851, 0.021], ["O", "4e", 0.0296, 0.5654, 0.8183], ["O", "4e", 0.1936, 0.1769, 0.516], ["O", "4e", 0.2277, 0.7325, 0.7498], ["O", "4e", 0.2742, 0.0132, 0.0443], ["O", "4e", 0.4043, 0.07, 0.7101], ["N", "4e", 0.2066, 0.5894, 0.9381], ["H", "4e", 0.0584, 0.107, 0.6212], ["H", "4e", 0.2635, 0.5379, 0.0524], ["H", "4e", 0.3161, 0.0352, 0.9253], ["H", "4e", 0.3823, 0.5197, 0.638], ["H", "4e", 0.4794, 0.2317, 0.9487], ["H", "4e", 0.4826, 0.1456, 0.3309]], "relaxed_in": "r²SCAN+rVV10", "starting_structure": "a measured one from the Crystallography Open Database"}, "values": {"sites": {"K": {"Vzz_1e21_V_per_m2": 1.21, "asymmetry": 0.66, "isotope": "39K", "quadrupole_coupling_size_MHz": 1.77, "highest_NQR_line_MHz": 0.945}, "C1": {"Vzz_1e21_V_per_m2": 3.38, "asymmetry": 0.48}, "C2": {"Vzz_1e21_V_per_m2": 4.0, "asymmetry": 0.28}, "C3": {"Vzz_1e21_V_per_m2": 0.83, "asymmetry": 0.89}, "O1": {"Vzz_1e21_V_per_m2": 24.1, "asymmetry": 0.75, "isotope": "17O", "quadrupole_coupling_size_MHz": 14.9, "highest_NQR_line_MHz": 4.12}, "O2": {"Vzz_1e21_V_per_m2": -12.0, "asymmetry": 0.57, "isotope": "17O", "quadrupole_coupling_size_MHz": 7.44, "highest_NQR_line_MHz": 2.11}, "O3": {"Vzz_1e21_V_per_m2": -14.5, "asymmetry": 0.4, "isotope": "17O", "quadrupole_coupling_size_MHz": 8.95, "highest_NQR_line_MHz": 2.6}, "O4": {"Vzz_1e21_V_per_m2": -12.9, "asymmetry": 0.91, "isotope": "17O", "quadrupole_coupling_size_MHz": 8.02, "highest_NQR_line_MHz": 2.15}, "O5": {"Vzz_1e21_V_per_m2": -12.6, "asymmetry": 0.63, "isotope": "17O", "quadrupole_coupling_size_MHz": 7.82, "highest_NQR_line_MHz": 2.2}, "N": {"Vzz_1e21_V_per_m2": -11.3, "asymmetry": 0.93, "Vzz_axis": "at 87° to the line to its nearest atom, an H", "isotope": "14N", "quadrupole_coupling_size_MHz": 5.57, "highest_NQR_line_MHz": 5.47}, "H1": {"Vzz_1e21_V_per_m2": 2.41, "asymmetry": 0.28, "isotope": "2H", "quadrupole_coupling_size_MHz": 0.167, "highest_NQR_line_MHz": 0.137}, "H2": {"Vzz_1e21_V_per_m2": 3.11, "asymmetry": 0.24, "isotope": "2H", "quadrupole_coupling_size_MHz": 0.215, "highest_NQR_line_MHz": 0.174}, "H3": {"Vzz_1e21_V_per_m2": 3.62, "asymmetry": 0.13, "isotope": "2H", "quadrupole_coupling_size_MHz": 0.25, "highest_NQR_line_MHz": 0.196}, "H4": {"Vzz_1e21_V_per_m2": 3.54, "asymmetry": 0.13, "isotope": "2H", "quadrupole_coupling_size_MHz": 0.245, "highest_NQR_line_MHz": 0.191}, "H5": {"Vzz_1e21_V_per_m2": 2.75, "asymmetry": 0.03, "isotope": "2H", "quadrupole_coupling_size_MHz": 0.19, "highest_NQR_line_MHz": 0.144}, "H6": {"Vzz_1e21_V_per_m2": 2.68, "asymmetry": 0.04, "isotope": "2H", "quadrupole_coupling_size_MHz": 0.185, "highest_NQR_line_MHz": 0.141}}}, "ground_state": {"method": "r²SCAN+rVV10", "program": "dft", "energy_above_hull_meV_per_atom": 193, "magnetic_order": "none"}, "notes_on_the_results": {"notes": ["By Löwdin's projections, N's p orbital along the axis of Vzz holds 1.63 electrons, and the two across it 1.12 each on average. These counts move charge from anions to cations, so they compare only between sites with like neighbours, and to about 0.03 electron. In our tests such counts followed large changes of a gradient, but not always those of about 10%.", "Where the asymmetry is near 1, Vzz's sign and axis say little."]}, "run_times": {"this_property": ["r²SCAN+rVV10 single point with electric field gradients (64 atoms, 60 k-points): 24 s on 16 vCPUs (AMD EPYC).", "r²SCAN+rVV10 single point (64 atoms, 60 k-points): 33 s on 16 vCPUs (AMD EPYC).", "Together these used 15 vCPU-minutes."]}}